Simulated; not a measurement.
{"material": "amorphous Sb₄₄Se₅₆", "family": "selector and phase-change alloys", "design": {"base": "Se", "second": "Sb", "second_percent": 44, "third": null, "third_percent": 0, "fourth": null, "fourth_percent": 0}, "nominal_atomic_percent": {"Sb": 44.0, "Se": 56.0}, "method": "One cell of this glass, which learned potentials quenched from the melt and DFT then relaxed. One cell's values scatter about the glass's. The melts were cooled under a load, which was chosen to bring six trial glasses near their measured densities. So fast a quench leaves more disorder than a real glass has, and the composition may really crystallise or unmix. VASP then calculated the cells in r²SCAN+rVV10 at one k-point, without spin. A cell counts as relaxed if no force is over 0.15 eV/Å. A learned potential proposes how the ions follow a strain or a field, and directions in which it slides are pinned. That can leave one cell's modulus a fifth too high. The moduli are Voigt's averages, an upper bound. Neighbours are counted within 0.4 Å of the sum of their covalent radii but not across four-membered rings, and their means are over the atoms. The mean bond length averages each kind of bond's median. The formation energy is from the elements' crystals and molecules, whose runs had their own cutoff and k-meshes, with no correction. The electrons' responses are plain r²SCAN's. The spectrum is of independent electrons on a finer mesh, with the empty bands raised by HSE06's shift. Tauc's line is fitted where α is 100,000 to 400,000 per cm. The index is at 1550 nm, from that spectrum alone. The index leaves out the defects' absorption, below the Tauc gap or under 0.25 eV in r²SCAN. A nearly gapless cell's index can be a fifth from the others'.", "check_against_measurements": {"summary": "Against measurements on chalcogenide films and glasses, this method's mean error, and its root-mean-square error in a change, were: density 3% low and 4% (32 cases, and 1 with no value); Young's modulus 14% low and 20% (32 cases); index 7% high and 11% (18 cases); dielectric constant κ 4% high and 24% (8 cases, and 2 with no value); Tauc gap 22% low and 29% (27 cases). Over amorphous materials of all sorts, they were 1% high and 2% for 50 bond lengths, and 1% high and 13% for 53 coordination numbers. Between like materials the Tauc gap did no better than predicting no change. There were too few cases to judge dielectric constant κ. No formation energy or thermal conductivity was compared.", "properties": {"density": {"bar": "met", "least_change_taken_as_resolved": "10%"}, "Young's modulus": {"bar": "missed, with an error in a change of 20%, against a bar of 13% and 44% for predicting no change", "least_change_taken_as_resolved": "22%"}, "refractive index": {"bar": "missed, with an error in a change of 11%, against a bar of 3.5% and 22% for predicting no change", "least_change_taken_as_resolved": "13%"}, "mean bond length": {"bar": "missed, with an error in a change of 2.7% among films, against a bar of 2% and 22% for predicting no change", "least_change_taken_as_resolved": "4%"}, "mean coordination number": {"bar": "missed, with an error in a change of 13% (15% among films), against a bar of 10% and 69% for predicting no change", "least_change_taken_as_resolved": "17%"}}, "failed": {"Tauc gap, between like materials": "an error in a change of 29%, against a bar of 9% and 24% for predicting no change"}}, "atoms_in_the_cell": {"Sb": 44, "Se": 56}, "density_g_per_cm3": 5.275, "youngs_modulus_gpa": 19.883, "mean_coordination": 2.52, "mean_bond_length_angstrom": 2.667, "formation_energy_ev_per_atom": -0.168, "bulk_modulus_gpa": 16.327, "shear_modulus_gpa": 7.665, "failures": [], "structure_from_the_learned_potential": {"cubic_cell_side_angstrom": 14.432, "positions_angstrom": {"Sb": [[11.31, 4.149, 12.93], [8.94, 3.765, 2.052], [10.682, 4.052, 10.166], [2.422, 7.098, 10.174], [6.548, 10.908, 1.998], [8.621, 7.477, 3.293], [10.455, 10.228, 1.804], [7.545, 1.459, 8.444], [11.739, 0.308, 12.115], [0.429, 5.273, 2.488], [14.321, 7.863, 5.047], [8.848, 11.91, 12.452], [13.548, 10.761, 13.757], [13.71, 12.689, 2.9], [9.593, 6.999, 14.211], [3.456, 3.195, 4.042], [8.447, 4.881, 7.492], [12.615, 7.751, 11.414], [4.576, 0.827, 12.986], [7.858, 10.026, 5.847], [14.014, 5.222, 8.297], [2.21, 2.483, 0.813], [5.706, 7.592, 13.046], [11.34, 1.457, 1.057], [4.849, 11.086, 12.747], [3.596, 8.434, 6.356], [0.903, 1.268, 9.837], [1.768, 7.527, 14.12], [4.577, 4.246, 0.718], [11.959, 12.362, 9.474], [6.955, 12.001, 8.985], [5.988, 6.456, 6.866], [4.202, 3.278, 7.951], [2.976, 10.903, 9.269], [10.812, 0.344, 4.857], [0.141, 11.227, 6.86], [10.675, 2.659, 6.646], [0.686, 0.378, 5.955], [2.272, 8.975, 3.777], [13.307, 2.455, 7.898], [6.089, 0.031, 4.334], [2.436, 12.516, 1.103], [11.907, 4.829, 5.161], [9.638, 9.247, 9.428]], "Se": [[2.704, 6.689, 2.538], [0.457, 5.169, 14.334], [7.566, 10.096, 10.98], [11.034, 10.725, 11.379], [4.405, 9.133, 0.261], [12.61, 8.274, 14.009], [8.728, 9.506, 14.389], [6.344, 12.637, 14.31], [8.818, 11.856, 3.004], [9.923, 8.597, 5.217], [0.901, 8.676, 11.708], [0.283, 13.927, 0.807], [4.664, 12.68, 10.224], [11.27, 1.446, 9.786], [3.56, 6.052, 12.761], [13.026, 0.921, 3.655], [13.391, 10.29, 9.002], [11.599, 3.862, 2.012], [4.118, 10.949, 6.919], [6.001, 2.921, 13.454], [6.88, 3.065, 6.461], [8.276, 13.664, 10.532], [9.156, 1.232, 2.876], [13.026, 13.383, 6.787], [5.302, 1.531, 9.707], [8.848, 5.139, 4.402], [9.462, 2.306, 13.815], [9.802, 6.876, 11.651], [13.009, 10.094, 5.14], [1.483, 12.818, 4.351], [2.074, 14.135, 8.152], [5.051, 12.108, 3.772], [13.151, 2.219, 13.211], [1.442, 8.275, 7.831], [0.465, 10.361, 1.516], [3.97, 0.486, 1.153], [13.198, 7.233, 2.758], [9.682, 11.229, 7.759], [13.521, 5.354, 11.281], [2.311, 2.079, 12.669], [3.468, 5.066, 5.787], [7.116, 6.105, 0.254], [3.954, 1.047, 5.498], [4.322, 8.858, 10.254], [8.069, 3.954, 9.979], [7.175, 8.621, 7.992], [0.026, 4.141, 5.774], [11.796, 6.352, 7.323], [6.332, 8.398, 4.055], [4.999, 5.547, 9.113], [2.002, 3.619, 9.427], [5.773, 3.423, 2.939], [7.315, 13.793, 6.556], [2.541, 12.256, 12.947], [13.741, 13.338, 11.281], [11.516, 12.126, 0.395]]}}, "structure_relaxed_by_dft": {"cubic_cell_side_angstrom": 14.547, "positions_angstrom": {"Sb": [[11.639, 4.221, 13.01], [8.951, 3.36, 1.588], [11.026, 3.929, 10.214], [2.512, 7.381, 10.111], [6.779, 10.812, 2.031], [8.739, 7.036, 3.257], [10.67, 10.234, 1.626], [7.688, 1.993, 9.281], [11.958, 0.407, 12.458], [0.291, 5.49, 2.514], [14.106, 8.32, 4.969], [8.856, 11.79, 12.116], [13.603, 10.926, 13.61], [13.887, 12.567, 2.631], [9.766, 7.088, 14.21], [3.233, 2.088, 4.197], [8.392, 4.974, 7.014], [12.761, 7.91, 11.31], [4.93, 0.803, 13.555], [7.999, 9.816, 5.612], [14.284, 5.388, 8.066], [2.209, 2.458, 0.89], [5.859, 7.629, 12.849], [11.716, 1.442, 1.454], [5.21, 11.415, 12.928], [3.449, 8.897, 6.394], [0.875, 1.411, 10.433], [1.966, 7.575, 14.044], [4.526, 4.308, 1.271], [11.811, 12.532, 9.31], [6.845, 12.066, 8.578], [5.91, 6.407, 6.679], [4.124, 3.143, 8.604], [2.953, 11.324, 9.463], [11.274, 0.159, 5.205], [14.526, 11.711, 6.53], [10.974, 2.482, 6.995], [0.782, 1.632, 6.455], [2.087, 9.27, 3.799], [13.512, 2.626, 8.428], [6.355, 14.163, 4.519], [2.471, 12.517, 1.096], [11.531, 4.933, 5.465], [9.58, 9.122, 9.293]], "Se": [[2.493, 6.663, 3.268], [0.617, 5.376, 14.394], [7.565, 9.931, 10.824], [11.054, 10.652, 11.154], [4.746, 9.318, 14.525], [12.739, 8.414, 13.912], [8.84, 9.527, 14.452], [6.462, 12.817, 0.248], [9.076, 11.7, 3.072], [9.978, 8.144, 5.261], [1.018, 8.81, 11.865], [0.362, 13.927, 0.531], [4.789, 13.077, 10.015], [10.744, 1.278, 10.333], [3.732, 6.074, 12.759], [13.213, 0.795, 3.584], [13.492, 10.662, 8.785], [11.53, 3.941, 2.187], [3.768, 11.416, 6.984], [6.234, 2.897, 14.429], [6.827, 2.895, 6.903], [8.343, 13.498, 10.199], [9.37, 0.934, 2.554], [13.141, 13.92, 6.995], [5.55, 2.208, 10.725], [8.206, 4.721, 4.247], [9.733, 2.527, 13.698], [10.097, 6.963, 11.656], [12.756, 10.583, 4.941], [1.495, 12.671, 4.02], [2.04, 0.293, 8.357], [5.358, 11.793, 4.013], [13.571, 2.402, 12.954], [1.373, 8.575, 7.928], [0.45, 10.391, 1.232], [3.875, 0.451, 1.466], [13.155, 7.462, 2.706], [9.668, 11.06, 7.611], [13.798, 5.594, 10.99], [2.846, 2.26, 12.944], [2.529, 3.666, 6.177], [7.309, 6.15, 14.477], [4.268, 0.358, 5.84], [4.366, 9.208, 10.233], [8.427, 4.418, 10.036], [6.92, 8.597, 7.741], [14.084, 4.515, 5.388], [11.883, 6.318, 7.724], [6.509, 8.221, 3.814], [4.955, 5.664, 9.017], [1.972, 3.81, 9.998], [5.287, 3.506, 3.64], [7.74, 13.82, 6.66], [2.867, 12.48, 12.979], [13.646, 13.489, 11.085], [11.539, 12.201, 0.175]]}}, "run_times": ["melt and quench on a learned NEP in LAMMPS, and an anneal on PET-MAD-S 1.6, 6 runs (100 atoms): 1,279 to 1,336 s each on 4 vCPUs (Intel Xeon).", "r²SCAN+rVV10 relaxation in VASP, 6 runs (100 atoms): 529 to 1,456 s each on 16 vCPUs (AMD EPYC, Intel Xeon).", "r²SCAN response to a field in VASP, 4 runs (100 atoms): 1,819 to 2,669 s each on 16 vCPUs (AMD EPYC, Intel Xeon).", "r²SCAN+rVV10 force constants in VASP, 4 runs (100 atoms): 430 to 772 s each on 16 vCPUs (AMD EPYC, Intel Xeon).", "r²SCAN+rVV10 elastic constants in VASP, 6 runs (100 atoms): 702 to 1,080 s each on 16 vCPUs (AMD EPYC, Intel Xeon).", "HSE06 levels in VASP, 4 runs (100 atoms): 176 to 412 s each on 16 vCPUs (AMD EPYC, Intel Xeon).", "r²SCAN optical spectrum in VASP, 4 runs (100 atoms): 327 to 624 s each on 16 vCPUs (AMD EPYC, Intel Xeon)."]}